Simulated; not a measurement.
{"formula": "LaAu2Zn4", "space_group": "Cmmm", "property": "relaxed structure and formation energy", "method": {"name": "r²SCAN", "program": "our DFT code", "known_error": "On alloys and other crystals with few anions or none in our tests, it missed measured formation enthalpies by 0.05 eV per atom and volumes by 1.5% on average. Its competing phases and elements may have used any of our builds. Put on one zero, their energies agreed within 0.13 meV per atom in nine of ten, but about one magnetic run in fifty ended in another state."}, "notes": ["A learned potential took the relaxation's first steps, and DFT finished it. No distortion of lower symmetry was looked for, except any that an order of spins or orbitals brings, so the crystal may be unstable against one.", "The values with spin–orbit coupling rest on a further run, with no atom moved. All the others leave it out. In our tests on six compounds, our DFT code and VASP differed by 0.01 eV per atom on average in the coupling's effect on the formation energy.", "The hull is built from a list of measured and predicted phases of these elements, in the same method. Most of those were relaxed by a learned potential and then loosely by DFT, which in a few left the potential's cell as it was.", "In our tests the cohesive energies of 22 transition metals missed by 0.4 eV per atom on average, and a compound carries its elements' errors in proportion.", "The states at the Fermi level are averaged over about 0.1 eV.", "A label such as Zn1 counts that element's sites, in the structure's order.", "The formation energy is relative to double hcp La, fcc Au and hcp Zn."], "values": {"formation_energy_eV_per_atom": -0.448, "energy_above_hull_meV_per_atom": 44, "cohesive_energy_eV_per_atom": 2.83, "band_gap_eV": 0.0, "states_at_fermi_level_per_eV_per_atom": 0.4, "unenhanced_sommerfeld_coefficient_mJ_per_K2_per_mol_of_atoms": 0.94, "density_g_per_cm3": 9.96, "volume_Å3_per_atom": 18.92, "magnetic_order": "none", "formation_energy_with_spin_orbit_eV_per_atom": -0.464, "band_gap_with_spin_orbit_eV": 0.0, "states_at_fermi_level_with_spin_orbit_per_eV_per_atom": 0.4, "dimensions_of_bonding": 3, "is_polar": false, "nearest_neighbours_Å": {"Au–Zn": 2.6, "La–Au": 3.34}, "neighbours": {"La": "8 Au at 3.34 Å and 8 Zn (4 at 3.53 and 4 at 3.54 Å)", "Au": "5 Zn (4 at 2.60 and 1 at 2.96 Å), 1 Au at 2.71 Å and 4 La at 3.34 Å", "Zn1": "2 Au at 2.60 Å, 8 Zn (4 at 2.63 and 4 at 3.05 Å) and 2 La at 3.54 Å [distorted cuboctahedron]", "Zn2": "3 Au (2 at 2.60 and 1 at 2.96 Å), 8 Zn (2 at 2.63, 2 at 2.64 and 4 at 3.05 Å) and 2 La at 3.53 Å"}, "lowest_mixture_of_other_formulas": [{"formula": "LaAu2Zn2", "space_group": "I4/mmm", "share_of_atoms": 0.51, "formation_energy_eV_per_atom": -0.622, "structure_is_from": "OQMD"}, {"formula": "LaAu2Zn9", "space_group": "I4_1/amd", "share_of_atoms": 0.49, "formation_energy_eV_per_atom": -0.356, "structure_is_from": "Alexandria"}], "energy_above_that_mixture_meV_per_atom": 44}, "structure": {"cell": {"a": 4.321, "b": 14.229, "c": 4.307}, "sites": [["La", "2a", 0, 0, 0], ["Au", "4j", 0, 0.4049, 0.5], ["Zn", "4i", 0, 0.3027, 0], ["Zn", "4j", 0, 0.1968, 0.5]], "relaxed_in": "r²SCAN", "before_relaxation": {"source": "a calculated one from the Alexandria database", "space_group": "Cmmm", "cell": {"a": 4.347, "b": 14.569, "c": 4.32}, "sites": [["La", "2a", 0, 0, 0], ["Au", "4j", 0, 0.4066, 0.5], ["Zn", "4i", 0, 0.303, 0], ["Zn", "4j", 0, 0.1947, 0.5]]}}, "notes_on_the_results": {"notes": ["Another structure of this formula, one from Alexandria in space group P4_2/mnm, lies 29 meV per atom below the crystal. That structure has a formation energy of −0.477 eV per atom and 18.6 Å³ per atom, and is listed with 14 atoms in its primitive cell. On its own mesh of k-points, that structure's gap is zero in r²SCAN.", "No lower state came from starting with parallel or opposed spins."]}, "run_times": {"relaxation_and_ground_state": ["The learned potential PET-MAD, first guess at the structure, which DFT may not use (7 atoms): 14 s on 4 vCPUs (AMD EPYC).", "Our DFT code, r²SCAN single point, 9 runs: from 10 s (7 atoms, 288 k-points, light settings) to 41 s (14 atoms, 128 k-points, spin-polarised, light settings) on 4 vCPUs (Intel Xeon), summing to 2.6 min.", "Our DFT code, r²SCAN single point, 3 runs (14 atoms, spin-polarised, light settings): from 8 s to 15 s (both of those: 144 k-points) on 16 vCPUs (AMD EPYC), summing to 32 s.", "Our DFT code, r²SCAN relaxation (7 atoms, 288 k-points, 6 steps): 7 s on 16 vCPUs (AMD EPYC).", "Our DFT code, r²SCAN single point with band energies (7 atoms, 336 k-points, bands at 286 k-points): 9 s on 16 vCPUs (AMD EPYC).", "Our DFT code, r²SCAN single point with density of states (7 atoms, 189 k-points, 1,512-point k-mesh for the density of states): 8 s on 16 vCPUs (AMD EPYC).", "Our DFT code, r²SCAN+SOC single point with density of states (7 atoms, 189 k-points, 1,512-point k-mesh for the density of states): 27 s on 16 vCPUs (Intel Xeon).", "Together these used 34 vCPU-minutes."]}}